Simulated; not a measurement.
{"fragment": "SiClI3", "formula": "SiClI3", "face": "tetragonal WSi₂(112)", "about": "Part of a network of reactions for the thermal atomic layer deposition of WSi2 on itself. The slab was cut from the crystal at rev-vdW-DF2's lattice (a = 3.226, c = 7.858 Å), and is 8.4 Å thick, with its lowest 57% of atoms held and Si outermost. In rev-vdW-DF2 it had the lowest surface energy of 19 endings of 9 low-index faces that aren't polar, each in its smallest cell, at chemical potentials midway between those of the film's equilibria with its two neighbouring solids. In rev-vdW-DF2's tests of this slab with Cl, CO and an adatom, a finer k-mesh than the energies' moved an energy of adsorption by up to 0.005 eV (0.3%), a wider cell (where the site was the same) by 0.04 eV (2.4%), and more held layers by 0.09 eV (5.5%), where the percentages are of those energies' mean size. Its outer atoms shift off their symmetric places, in patterns that lie within 0.02 eV a cell of one another. The film is taken to be this form of the crystal, though it may grow in another, or be amorphous.", "method": "Plane-wave PAW DFT. rev-vdW-DF2 made the structures and vibrations, from starts that learned potentials proposed, and r²SCAN+rVV10, optB88-vdW and RPBE are single points on those structures. optB88-vdW is close kin to rev-vdW-DF2, so their agreement shows little, and RPBE has no dispersion, so it binds large fragments too weakly. A star marks what is adsorbed. Each fragment is alone in its cell on a clean face, where a film that grows is crowded and rough. Energies are electronic, with no zero-point energy unless they say so. The slab is W24Si60, with its lowest 48 atoms held, in a cell of 1.24 nm² by 27.5 Å, with a dipole correction. Its k-mesh is 2×2 shifted for structures and 3×3 for energies, which are extrapolated from a Gaussian smearing of 0.2 eV. Each energy had a search for lower electronic states. rev-vdW-DF2's also tested for a magnet, and the other methods have spin only where it found one. Free molecules and solids were relaxed in rev-vdW-DF2 too, in cells and meshes of their own, and each method has one cutoff for them and the slab. Atoms count as bonded within 1.22 times the sum of their covalent radii plus 0.1 Å, and hollows of different stacking aren't told apart. Wavenumbers are with the slab held still, so by the reduced mass the stretch of a bond to one of its atoms is too low, by up to about half where that atom is much the lighter.", "search": "The learned potential PET-MAD relaxed 112 starts, which were made by bringing the free molecule down onto the face, so a form that lies behind a barrier isn't among them. It then tried 96 changes to the lowest. Another learned potential relaxed 144 more starts. DFT relaxed 6 of the proposed structures. Its state came from none of those searches' starts, but from a second search or a saddle's descent.", "known_errors": ["Against 9 binding energies of H, O and small molecules on Ru, Rh and Ir, derived from measurements, the mean absolute error was 0.33 eV (29% of the mean size) in rev-vdW-DF2, 0.49 (43%) in r²SCAN+rVV10, 0.33 (29%) in optB88-vdW and 0.29 (25%) in RPBE. In rev-vdW-DF2, all of them were too strong. RPBE's error is mostly that of NH₃ and two alkanes, which it binds too weakly or not at all. In rev-vdW-DF2, 7 differences between them of over 0.2 eV (0.61 on average) were 25% off, and 100% had the right sign. So rev-vdW-DF2 missed our pass mark (0.2 eV and 25%, with differences under 50% off and 85% right in sign). Trends between faces are barely tested. No measured case had a halogen, a precursor or a large ligand, or was on Mo or a compound.", "A random 75 early fragments were searched again, about three times as hard and from another seed. In rev-vdW-DF2 that found a state over 0.1 eV lower (3% of a mean formation energy) in 6 of them, by at most 0.8 eV. The larger ones among them had had about 50 to 65 starts on PET-MAD, where later ones have 112."], "adsorption_energy_eV": {"reaction": "SiClI3(g) → SiClI3*", "r²SCAN+rVV10": -1.05, "optB88-vdW": -1.29, "RPBE": 0.1, "signs": "differ, but only by RPBE's"}, "formation_energy_eV": {"reaction": "HCl(g) + SiH4(g) + 3 HI(g) → SiClI3* + 4 H2(g)", "r²SCAN+rVV10": -3.91, "optB88-vdW": -4.13, "RPBE": -2.3, "signs": "agree"}, "in_rev-vdW-DF2": {"bonded": "Cl to 1 Si; I to 1 Si", "bonds_to_the_slab_Å": {"Cl1–Si(s)": [2.17], "I5–Si(s)": [2.57]}, "own_bonds_Å": {"Cl1–Si2": 2.64, "Si2–I3": 2.55, "Si2–I4": 2.61, "Si2–I5": 2.9}, "bader_charge_e": -1.05, "bader_charges_e": {"Cl1": -0.7, "Si2": 0.81, "I3": -0.41, "I4": -0.39, "I5": -0.35}, "work_function_eV": {"clean": 4.63, "with_it": 5.26}, "largest_move_of_a_slab_atom_Å": 0.34, "wavenumbers_cm-1": "12 21 30 36 41 52 66 76 93 108 137 168 258 279 299", "poses_and_their_eV_above_it_on_the_structures_mesh": [["Cl to 1 Si; I to 1 Si", 0.0], ["I to 1 Si", 0.37], ["I to 1 Si", 0.39], ["no bond to the slab", 0.42]], "structure_Å": "Cl1 0.00 0.00 2.19; Si2 1.84 1.88 2.41; I3 0.93 2.38 4.74; I4 3.70 0.08 2.70; I5 3.70 4.10 2.52; Si(s) 0.31 0.26 0.05; Si(s) 3.47 3.69 0.00"}, "run_times": ["a search for a fragment's poses with the learned potential PET-MAD (89 atoms): 408 s on 16 vCPUs (Intel Xeon).", "relaxations with a learned potential, and not DFT (89 atoms): 14 s on one shared H100.", "rev-vdW-DF2 relaxation of a slab, 7 runs (84 to 89 atoms): 26 to 539 s each on 16 vCPUs (AMD EPYC, Intel Xeon).", "rev-vdW-DF2 single point on a slab, with a search for lower electronic states, 3 runs (84 to 89 atoms): 15 to 304 s each on 16 vCPUs (AMD EPYC, Intel Xeon).", "r²SCAN+rVV10 single point on a slab, with a search for lower electronic states, 2 runs (84 to 89 atoms): 90 to 131 s each on 16 vCPUs (AMD EPYC, Intel Xeon).", "optB88-vdW single point on a slab, with a search for lower electronic states, 2 runs (84 to 89 atoms): 30 to 119 s each on 16 vCPUs (AMD EPYC, Intel Xeon).", "RPBE single point on a slab, with a search for lower electronic states, 2 runs (84 to 89 atoms): 39 to 46 s each on 16 vCPUs (Intel Xeon).", "rev-vdW-DF2 force constants of an adsorbate by finite differences in the DFT code (89 atoms): 512 s on 16 vCPUs (Intel Xeon)."]}